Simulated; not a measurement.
{"formula": "LaCuAl11", "space_group": "C2/m", "property": "electric field gradients and quadrupole couplings", "method": {"name": "r²SCAN", "program": "dft", "known_error": "In our tests on 74 crystals, 83 quadrupole couplings of various elements lay typically 10% from the measured ones, and within 25% four times in five, though small ones can be far off."}, "caution": "Some of these results are doubtful; see the notes after them.", "structure": {"cell": {"a": 5.244, "b": 12.776, "c": 7.101, "beta": 109.72}, "sites": [["La", "2a", 0, 0, 0], ["Cu", "2d", 0, 0.5, 0.5], ["Al", "2c", 0, 0, 0.5], ["Al", "4e", 0.25, 0.25, 0], ["Al", "8j", 0.1077, 0.3904, 0.2319], ["Al", "8j", 0.1738, 0.1772, 0.3569]], "relaxed_in": "r²SCAN", "starting_structure": "a calculated one from the Alexandria database"}, "values": {"sites": null}, "ground_state": {"method": "r²SCAN", "program": "dft", "energy_above_hull_meV_per_atom": 42, "magnetic_order": "none"}, "notes_on_the_results": {"notes": ["The gradients are for atoms at rest. Vzz is the tensor's principal value of largest size, in 10²¹ V/m², and η its asymmetry. C_Q is the size of eQVzz/h, for ⁶³Cu, which has spin 3/2 and Q = −220 mb (Stone, IAEA, INDC(NDS)-0833, 2021). A site's number counts its element's sites in the structure's order. None is given as a value, since a gradient at Cu didn't settle.", "The gradient at Cu didn't settle, since its Vzz of about +0.18 changes by 0.13 on a coarser mesh of k-points.", "Vzz at other sites: La +1.48 (with η = 0.94, so of unsure sign), Al1 +0.38, Al2 +0.86, Al3 +1.21, Al4 +1.42.", "At another element's site that isn't called unsure, a coarser mesh of k-points may change the gradient by up to a quarter, or by 0.04 × 10²¹ V/m² where it is small."]}, "run_times": {"this_property": ["r²SCAN single point with electric field gradients, 2 runs (13 atoms): 11 s (450 k-points) and 18 s (900 k-points) on 16 vCPUs (AMD EPYC)."]}}